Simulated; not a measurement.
{"formula": "C18H16Cl2N4O2S2", "space_group": "P-1", "property": "refractive index and optical absorption", "method": {"name": "r²SCAN+rVV10 by independent particles, moved to HSE06's gap, without excitons, local fields, phonons or spin–orbit coupling", "program": "dft", "known_error": "In our tests on three crystals of molecules or rare-gas atoms the refractive index was 6 to 9% too high, partly because their relaxed cells are denser than the measured ones."}, "notes": ["Local fields, which are strong in a molecule or a molecular ion, would lower the index most along its bonds, and can halve the birefringence, though they hardly changed a carbonate's.", "The onsets rest on HSE06's gap, which is too narrow in such crystals, and leave out excitons, which lower a real edge and so take back much of that error, or reverse it. In our two tests, that gap lay 0.3 and 0.4 eV above the measured edge of absorption.", "Coordinates of k are in the reciprocal axes of the conventional cell.", "The remaining notes are on the crystal's structure and ground state.", "In a crystal of molecules, the gap in r²SCAN+rVV10 was typically 35 to 45% narrower than by G₀W₀ in our tests."], "values": {"refractive_index_at_long_wavelengths": 1.88, "electronic_permittivity": 3.53, "refractive_index_at_589_nm": 1.95, "refractive_index_at_589_nm_by_polarisation": {"at 45° from b": 1.63, "nearly perpendicular to the bc plane": 2.04, "at 44° from c": 2.15}, "birefringence_at_long_wavelengths": 0.452, "birefringence_at_589_nm": 0.526, "abbe_number": 15, "onset_of_direct_absorption_at_1_per_μm_eV": 3.45, "onset_above_band_gap_eV": 0.07, "onset_of_direct_absorption_at_10_per_μm_eV": 3.64, "direct_absorption_at_589_nm_per_μm": 0, "efficiency_of_an_ideal_solar_cell_0.5_μm_thick_by_direct_absorption_percent": 1.4}, "structure": {"cell": {"a": 5.954, "b": 8.637, "c": 8.967, "alpha": 89.29, "beta": 92.21, "gamma": 94.24}, "sites": [["C", "2i", 0.0138, 0.3044, 0.1186], ["C", "2i", 0.0455, 0.9322, 0.5452], ["C", "2i", 0.0515, 0.8015, 0.9924], ["C", "2i", 0.0565, 0.4804, 0.7155], ["C", "2i", 0.1414, 0.6008, 0.8239], ["C", "2i", 0.1969, 0.2955, 0.5367], ["C", "2i", 0.274, 0.811, 0.0468], ["C", "2i", 0.3645, 0.6133, 0.8791], ["C", "2i", 0.4303, 0.7176, 0.9915], ["H", "2i", 0.033, 0.0767, 0.3468], ["H", "2i", 0.0678, 0.1243, 0.9628], ["H", "2i", 0.1269, 0.7429, 0.4095], ["H", "2i", 0.1851, 0.3132, 0.1646], ["H", "2i", 0.2277, 0.9517, 0.562], ["H", "2i", 0.3655, 0.4916, 0.6173], ["H", "2i", 0.3991, 0.2749, 0.9619], ["H", "2i", 0.4873, 0.5391, 0.8383], ["O", "2i", 0.1421, 0.5696, 0.2908], ["N", "2i", -0.0014, 0.2133, 0.533], ["N", "2i", 0.2173, 0.4254, 0.6268], ["S", "2i", 0.4211, 0.2519, 0.4416], ["Cl", "2i", 0.3584, 0.9412, 0.1866]], "relaxed_in": "r²SCAN+rVV10", "starting_structure": "a measured one from the Crystallography Open Database"}, "ground_state": {"method": "r²SCAN+rVV10", "program": "dft", "energy_above_hull_meV_per_atom": 242, "magnetic_order": "none"}, "notes_on_the_results": {"notes": ["Every transition is moved up by 0.78 eV, which makes the least direct gap 3.45 eV, as in HSE06. The band gap in HSE06 is 3.39 eV, and without phonons nothing is absorbed between the two.", "The transition across r²SCAN+rVV10's least direct gap, at a point near k = (0.18, −0.03, 0.29), is weak: its Kane energy 2|p|²/m is 0.03 eV, as a mean over polarisations. The first transition at that point whose mean Kane energy is 1 eV or more lies 1.18 eV higher.", "Some polarisation reaches 1 per μm at 3.45 eV, and at 3.62 eV all of them do, a spread of 0.16 eV. The first polarisation lies at 33° from a and the last at 26° from b, 89° apart.", "Up to 10 eV, the mean ε₂, smoothed by 0.1 eV, has peaks of 4.2 at 4.7 eV and 3.0 at 6.3 eV.", "The remaining notes are on the crystal's structure and ground state.", "Its volume ends 6% smaller than in the measured structure from which it began. The calculation leaves out thermal and zero-point expansion."]}, "run_times": {"this_property": ["HSE06 single point with band energies (44 atoms, 24 k-points, bands at 6 k-points): 25 s on 32 vCPUs (AMD EPYC).", "r²SCAN+rVV10 single point with independent-particle optics (44 atoms, 40 k-points, 183 bands, k·p interpolation between the k-points): 35 s on 16 vCPUs (AMD EPYC).", "r²SCAN+rVV10 single point with independent-particle optics (44 atoms, 40 k-points, 1 k-point for the optics, 63 empty bands): 23 s on 16 vCPUs (AMD EPYC).", "Together these used 29 vCPU-minutes."]}}